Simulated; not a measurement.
{"formula": "Cu(NO3)2", "space_group": "Pmn2_1", "property": "lattice thermal conductivity", "of": {"temperature_K": 300}, "method": {"name": "the phonons' Boltzmann equation with three-phonon, four-phonon and isotope scattering but none by spins, and wave-like tunnelling between branches, on forces from r²SCAN", "program": "The DFT code, phono3py 4.13 and FourPhonon 1.3, with our own scripts for the force constants", "known_error": "In our tests near 300 K, some in PBEsol, crystals that were too anharmonic for this method or had imaginary modes came out at 0.3 to 4 times the measured value."}, "notes": ["The crystal is taken as perfectly ordered, and any mixing of its elements on one kind of site, as in a solid solution, would usually lower the conductivity, and greatly if their masses differ widely.", "The forces are those of the antiferromagnetic state that was calculated, at 0 K. Heat that the spins carry is left out, and so is their scattering of phonons. That scattering would lower the lattice's part, above all where the spins are disordered. In our test at 300 K, MnF₂, MnO and MnTe, and NiO and Fe₂O₃ with a U, came out at 0.7 to 1.4 times their measured conductivities, but Cr₂O₃ at 3.4 times.", "An element's sites are numbered in the order in which the structure lists them.", "Wavevectors q are in the reciprocal axes of the conventional cell.", "The remaining notes are on the crystal's structure and ground state.", "r²SCAN can choose the wrong magnetic order, or give one to a crystal that really has none."], "caution": "Some of these results are doubtful; see the notes after them.", "structure": {"cell": {"a": 11.124, "b": 5.077, "c": 8.361}, "sites": [["Cu", "4b", 0.249, 0.2259, 0], ["N", "2a", 0, 0.2296, 0.0412], ["N", "2a", 0, 0.7812, 0.4735], ["N", "4b", 0.2105, 0.23, 0.67], ["O", "2a", 0, 0.0483, 0.9463], ["O", "2a", 0, 0.6658, 0.6002], ["O", "4b", 0.0962, 0.332, 0.0951], ["O", "4b", 0.096, 0.8489, 0.401], ["O", "4b", 0.2015, 0.3799, 0.7896], ["O", "4b", 0.2118, 0.3202, 0.5339], ["O", "4b", 0.2182, 0.9838, 0.6949]], "relaxed_in": "r²SCAN", "starting_structure": "a calculated one from the Materials Project"}, "values": {"conductivity_W_per_m_K": null}, "ground_state": {"method": "r²SCAN", "program": "dft", "energy_above_hull_meV_per_atom": 0, "magnetic_order": "antiferromagnetic"}, "notes_on_the_results": {"notes": ["The conductivity isn't settled, since the calculation gives its phonons a mean width of 34.7% of their frequencies, counting none as over 100%, which is too wide for the method, whose limit is 8%. That width may be the method's error, since the crystal has stiff bonds, with phonons up to 1538 cm⁻¹, and where such bonds swing, as in a molecular ion, this method can overstate four-phonon scattering. Without four-phonon scattering, whose calculated rates are unsure once they are so high, the mean width would be 4.1%. The fitted force constants give no imaginary phonon.", "The solution itself came to 0.97 W/(m K), as a mean over directions. That and the figures below may be far off, and count as no values. In our tests, crystals that were too anharmonic mostly came out at 0.4 to 0.9 times their measured conductivities, but CuI at 4 times. The force constants were fitted to the forces in 70 randomly displaced supercells, with Born charges found by perturbation theory with PBEsol+U, on the crystal as relaxed in that, with a U of 7 eV on Cu.", "By direction, the solution came to 1.02 W/(m K) along a, 0.81 along b and 1.08 along c.", "The heat capacity is 1.95 MJ/(m³ K). In displacements as large as classical thermal motion's, the cubic forces are 13% of the harmonic ones. The strongest bonds set that figure, which says little of a loosely held atom. Over all the modes, most of which carry little heat, the phonons' widths are on average 34.7% of their frequencies, and would be 4.1% without four-phonon scattering. Four-phonon collisions make 51% of the scattering of those that carry the heat.", "Half of the heat is carried by phonons below 160 cm⁻¹, and nine tenths below 381, in a spectrum that reaches 1538 and whose widest gap runs from 426 to 721. Half is carried by free paths of over 0.87 nm, in modes that hold 2.2% of the heat capacity. Half is carried by phonons that are faster than 1.9 km/s, and half by those that live longer than 0.36 ps. These medians follow whichever modes still carry the heat, so more scattering can raise them.", "By frequency, in steps of 50 cm⁻¹ from zero, the shares of the heat are 41, 3, 4, 5, 8, 10, 8, 15 and 4%, with 1% above 450. By branch, counted from the lowest at each wavevector, the first 6 carry 17, 15, 8, 1, 1 and 0%, and the other 102 together 58%.", "These are the 8 modes with the largest shares of the heat on this mesh of 135 wavevectors, each with its number of equivalent wavevectors, its frequency, speed and lifetime, and their joint share: branch 2 at q = (0, 1/9, 0), ×2, 18 cm⁻¹, 2.6 km/s, 13 ps, 8.2%; branch 1 at q = (0, 1/9, 0), ×2, 12 cm⁻¹, 1.6 km/s, 16 ps, 3.7%; branch 3 at q = (0, 1/9, 0), ×2, 26 cm⁻¹, 3.2 km/s, 3.6 ps, 3.3%; branch 1 at q = (1/3, 1/9, 1/5), ×8, 25 cm⁻¹, 1.6 km/s, 3.2 ps, 2.9%; branch 3 at q = (0, 0, 1/5), ×2, 26 cm⁻¹, 2.8 km/s, 3.2 ps, 2.7%; branch 1 at q = (0, 1/9, 1/5), ×4, 19 cm⁻¹, 1.7 km/s, 4.8 ps, 2.5%; branch 2 at q = (0, 1/9, 1/5), ×4, 20 cm⁻¹, 1.7 km/s, 4.0 ps, 2.2%; branch 2 at q = (0, 0, 1/5), ×2, 20 cm⁻¹, 2.3 km/s, 2.7 ps, 1.5%. The modes nearest Γ also stand for the longer waves that the mesh misses, so their shares, and those of the lowest frequencies, depend on the mesh. The four-phonon rates are sampled at random, so the lifetime and share of a mode that is scattered mostly that way can be far off.", "It would be 63% higher without four-phonon scattering, the same with one isotope of each element, and the same by relaxation times, which treat every collision as resisting the flow. Tunnelling between modes gives 79% of it, or 0.76 W/(m K), which is left out of the shares of the heat above. Our own correction for the longest sound waves, which phono3py's mesh samples poorly, gives 2% of the conductivity. In grains of 100 nm, whose walls scatter every phonon, it is 0.96 W/(m K), or 99% as much. Of the heat in those grains, tunnelling aside, half is carried below 172 cm⁻¹ and nine tenths below 381, and the lowest three branches carry 37%. With the bulk crystal's tunnelling, the conductivity within such a grain is 1.02 W/(m K) along a, 0.78 along b and 1.07 along c. Tunnelling isn't calculated again for the mean values without four-phonon scattering, with one isotope of each element and in grains, but is held at 0.76 W/(m K).", "By the fitted force constants, the lowest optical mode at Γ is 37 cm⁻¹, moving the atoms mostly along b, with 47% of its kinetic energy on O (12% on O5 and 11% on O7) and 44% on Cu; and the lowest mode of the waves that double the cell, at q = (1/2, 0, 0), is 20 cm⁻¹, moving the atoms mostly along b, with 51% of its kinetic energy on O, 36% on Cu and 13% on N. Under 40 cm⁻¹ the fit can be off by tens of cm⁻¹, and can hide a weak instability.", "At 300 K its phonons are strongly damped. Heat then also shifts their frequencies, which is left out, and can change the value by a third or more. The widths and the four-phonon share may be too high, and the conductivity too low, since the crystal has stiff bonds, with phonons up to 1538 cm⁻¹, and where such bonds swing, as in a molecular ion, this method can overstate four-phonon scattering.", "In its harmonic spectrum, by frozen waves, a mode at Γ or on the zone's boundary is too soft, beside the calculation's noise, to be sure of its frequency or that it's real.", "The remaining notes are on the crystal's structure and ground state.", "Without a U, the gap in r²SCAN of a compound with moments on an open d shell can be several times too narrow."]}, "run_times": {"this_property": ["Drawing of randomly displaced supercells: 5 s on 4 vCPUs (Intel Xeon).", "r²SCAN single point, 74 runs (spin-polarised): from 38 s (144 atoms, 4 k-points) to 2.4 min (180 atoms, 2×2×2 k-mesh) on 16 vCPUs (AMD EPYC), summing to 85 min.", "PBEsol+U single point, 2 runs (36 atoms, 24 k-points, spin-polarised): 40 to 47 s each on 4 vCPUs (AMD EPYC).", "PBEsol+U single point (36 atoms, 96 k-points, spin-polarised): 52 s on 16 vCPUs (AMD EPYC).", "PBEsol+U search for the lowest filling of the orbitals (36 atoms, 8 k-points, spin-polarised, light settings): 38 s on 4 vCPUs (AMD EPYC).", "PBEsol+U relaxation (36 atoms, 24 k-points, spin-polarised, 8 steps): 41 s on 16 vCPUs (AMD EPYC).", "PBEsol+U single point with band energies, 3 runs (36 atoms, 96 k-points, spin-polarised): from 60 s (bands at 17 k-points) to 88 s (bands at 74 k-points) on 16 vCPUs (AMD EPYC), summing to 3.5 min.", "PBEsol+U DFPT permittivity and Born charges with their ground state (36 atoms, 36 k-points, 144-point k-mesh for the field's response in a reduced basis, spin-polarised): 10 min on 16 vCPUs (AMD EPYC).", "phono3py and FourPhonon, phonon Boltzmann transport with three-phonon scattering and randomly sampled four-phonon processes, after a fit of force constants to given forces (36 atoms, 135 three-phonon q-points): 15 min on 16 vCPUs (Intel Xeon).", "Together these used 31 vCPU-hours."]}}